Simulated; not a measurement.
{"formula": "Cs2RbHgH5", "space_group": "I4/mcm", "property": "Bader charges", "method": {"name": "r²SCAN, with Bader's analysis of the density", "program": "our DFT code", "known_error": "In our tests on over 100 crystals, our DFT code's and VASP's mean charges of an element differed by 0.01 e in the median, and by about 0.3 e at most, in perchlorates, where our DFT code's match a calculation with all the electrons."}, "notes": ["Sites are numbered by element in the order of the structure's list, and are given only where an element's atoms differ by 0.05 e or more.", "A Bader charge is not an oxidation state: in a salt it's usually smaller, and in an alloy it also counts how the atoms share the space.", "Our own script averages the atoms' charges, and gives any maximum of the density on a bond between two like atoms of a non-metal or metalloid to those atoms.", "The values leave out spin–orbit coupling.", "The remaining notes are on the crystal's structure and ground state.", "The gap in r²SCAN is typically 20 to 30% too narrow, by our tests."], "values": {"mean_charges_e": {"Cs": 0.77, "Rb": 0.84, "Hg": 0.06, "H": -0.49}, "charges_of_unlike_sites_e": {"H1": -0.76, "H2": -0.42}, "mean_basin_volumes_Å3": {"Cs": 39.0, "Rb": 33.0, "Hg": 30.8, "H": 14.8}}, "structure": {"cell": {"a": 8.306, "c": 12.519}, "sites": [["Cs", "8h", 0.1803, 0.6803, 0], ["Rb", "4a", 0, 0, 0.25], ["Hg", "4b", 0, 0.5, 0.25], ["H", "4c", 0, 0, 0], ["H", "16l", 0.1237, 0.6237, 0.3349]], "relaxed_in": "r²SCAN", "starting_structure": "a calculated one from the Alexandria database"}, "ground_state": {"method": "r²SCAN", "program": "our DFT code", "energy_above_hull_meV_per_atom": 15, "magnetic_order": "none"}, "run_times": {"this_property": ["Our DFT code, r²SCAN single point with Bader charges (18 atoms, 5×5×5 k-mesh): 31 s on 4 vCPUs (Intel Xeon)."]}}